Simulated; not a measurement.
{"formula": "LiBa4Ta3O12", "space_group": "P6_3mc", "property": "relaxed structure and ground state", "method": {"name": "PBE0", "program": "dft", "in_general": "The crystal is relaxed with density functional theory in a plane-wave PAW code, using PBE0, a hybrid functional with a quarter of exact exchange, with spin. DFT starts from a learned potential's guess (PET-MAD or PET-OMat) where that lies near the starting structure, and from the starting structure too where the guess goes far. A few collinear magnetic orders are tried wherever a moment survives, and the relaxation keeps the starting symmetry unless such an order lowers it. All this is at 0 K, for perfectly ordered crystals, without zero-point energy, spin–orbit coupling, a Hubbard U or long-range dispersion forces. Here r²SCAN relaxes each crystal first and searches its magnetic orders. PBE0 then relaxes it again on a coarser k-mesh, and its energy is corrected to the usual mesh by the change that r²SCAN shows between the two. In HSE06, where we tested it, that leaves an error of about 2 meV per atom in an insulator, and up to 20 in a metal. Where both functionals give a crystal no moments and a gap of over 0.15 eV, and r²SCAN shows that the coarser mesh displaces its structure, that is corrected in the same way."}, "structure": {"cell": {"a": 5.79, "c": 19.134}, "sites": [["Li", "2a", 0, 0, 0.0246], ["Ba", "2a", 0, 0, 0.1862], ["Ba", "2b", "1/3", "2/3", 0.0435], ["Ba", "2b", "1/3", "2/3", 0.4417], ["Ba", "2b", "1/3", "2/3", 0.8201], ["Ta", "2a", 0, 0, 0.3796], ["Ta", "2b", "1/3", "2/3", 0.25], ["Ta", "2b", "1/3", "2/3", 0.6236], ["O", "6c", 0.1693, 0.8307, 0.3104], ["O", "6c", 0.1738, 0.8262, 0.5718], ["O", "6c", 0.1589, 0.8411, 0.9313], ["O", "6c", 0.4987, 0.5013, 0.193]], "relaxed_in": "PBE0", "starting_structure": "a measured one from the Crystallography Open Database", "before_relaxation": {"space_group": "P6_3mc", "cell": {"a": 5.802, "c": 19.085}, "sites": [["Li", "2a", 0, 0, 0], ["Ba", "2a", 0, 0, 0.1875], ["Ba", "2b", "1/3", "2/3", 0.0625], ["Ba", "2b", "1/3", "2/3", 0.4375], ["Ba", "2b", "1/3", "2/3", 0.8125], ["Ta", "2a", 0, 0, 0.375], ["Ta", "2b", "1/3", "2/3", 0.25], ["Ta", "2b", "1/3", "2/3", 0.625], ["O", "6c", 0.1667, 0.8333, 0.3125], ["O", "6c", 0.1667, 0.8333, 0.5625], ["O", "6c", 0.1667, 0.8333, 0.9375], ["O", "6c", 0.5, 0.5, 0.1875]]}}, "values": {"volume_Å3_per_atom": 13.89, "density_g_per_cm3": 7.72, "formation_energy_eV_per_atom": -3.092, "band_gap_eV": 5.49, "least_direct_gap_eV": 5.49, "magnetic_order": "none"}, "measured": ["The calculation began from the structure of COD 1528754 (Negas et al., Journal of Solid State Chemistry, 1973)."], "notes_on_the_results": {"notes": ["Relaxed LiBa₄Ta₃O₁₂: space group P6_3mc, 40 atoms in the primitive cell, 13.89 Å³ per atom, 7.72 g/cm³", "Neighbours: Li has 6 O (3 at 1.96 and 3 at 2.39 Å) [LiO₆ octahedron, uneven bonds, angles 70 to 100°]. Ba1 and Ba4 have 12 O at 2.75 to 2.96 Å [BaO₁₂ cuboctahedron]. Ba2 has 12 O (3 at 2.77, 6 at 2.95 and 3 at 3.31 Å) [BaO₁₂ cuboctahedron]. Ba3 has 12 O (6 at 2.90, 3 at 2.96 and 3 at 3.00 Å) [BaO₁₂ anticuboctahedron]. Ta1 and Ta3 have 6 O (3 at 1.88 and 3 at 2.14 to 2.15 Å) [TaO₆ octahedron, uneven bonds, angles 86 to 95°]. Ta2 has 6 O (3 at 1.98 and 3 at 2.01 Å) [TaO₆ octahedron]. O1 and O4 have 2 Ta at 1.98 to 2.15 Å (175 to 177° apart) and 4 Ba at 2.90 to 3.31 Å. O2 has 1 Ta at 1.88 Å, 1 Li at 1.96 Å and 4 Ba (1 at 2.80, 2 at 2.95 and 1 at 2.96 Å). O3 has 1 Ta at 1.88 Å, 1 Li at 2.39 Å and 4 Ba (1 at 2.75, 1 at 2.77 and 2 at 2.90 Å). The shortest Li–Ta distance is 2.77 Å, Li–Ba 3.09 Å, Ba–Ta 3.48 Å and Ba–Ba 3.87 Å.", "DFT ends in this structure both from the starting structure and from a learned potential's guess.", "Formation energy: −3.092 eV per atom, from bcc Li (space group Im-3m), bcc Ba (space group Im-3m), bcc Ta (space group Im-3m) and O₂ molecules.", "Magnetism: no moments.", "r²SCAN had relaxed the crystal to 13.93 Å³ per atom.", "Band gap (PBE0): 5.49 eV, direct, at Γ. On this structure r²SCAN's gap is 3.76 eV, and direct."]}, "run_times": {"this_calculation": ["The learned potential PET-MAD, first guess at the structure, which DFT may not use (40 atoms): 11 s on 4 vCPUs (Intel Xeon).", "r²SCAN single point, 4 runs (40 atoms): from 15 s (98 k-points) to 35 s (32 k-points, spin-polarised) on 16 vCPUs, summing to 1.7 min.", "r²SCAN single point (40 atoms, 9 k-points): 39 s on 4 vCPUs (AMD EPYC).", "r²SCAN relaxation, 2 runs (40 atoms): 11 s (16 k-points, 7 steps) and 37 s (32 k-points, 8 steps) on 16 vCPUs (AMD EPYC).", "PBE0 relaxation (40 atoms, 9 k-points, 7 steps): 3.4 min on 16 vCPUs (AMD EPYC).", "r²SCAN single point with band energies (40 atoms, 32 k-points, bands at 40 k-points): 38 s on 16 vCPUs (AMD EPYC).", "r²SCAN single point with band energies (40 atoms, 32 k-points, bands at 3 k-points): 54 s on 4 vCPUs (AMD EPYC).", "PBE0 single point (40 atoms, 16 k-points): 28 s on 16 vCPUs (AMD EPYC).", "Together these used 2.0 vCPU-hours."]}}